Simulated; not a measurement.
{"formula": "ScPd2In4", "space_group": "P4/mmm", "property": "surface energy and work function", "of": {"face": "(1 0 1)", "termination": "half a plane of Sc, with In at 0.86 Å beneath it as cut"}, "method": {"name": "r²SCAN on a slab", "program": "dft", "known_error": "In our r²SCAN tests, work functions were 0.2 eV too low on average and up to 0.7 (37 faces of 16 crystals), and five elements' mean surface energies within 21% of measurement; compounds' are untested."}, "notes": ["The surface stress is rough: in our test on one face of a metal, it went from 0.8 to 1.9 N/m with the mesh and the thickness.", "The cut leaves half of one plane on each side, and a face that ends in a whole plane can have very different values.", "The cut breaks 13.3 In–In (3.12 to 3.22 Å), 10.6 Pd–In (2.76 to 2.96 Å), 10.6 Sc–In (2.96 Å) and 5.3 Sc–Pd (3.22 Å) bonds per nm², for the two new faces together.", "The slab is bare and stoichiometric. A learned potential (PET-OMat) chose its cut and starting positions, from which r²SCAN relaxed it. A reconstruction may have been missed, and no other thickness was tried."], "values": {"surface_energy_J_per_m2": 1.07, "work_function_eV": 3.76, "tensile_surface_stress_averaged_over_directions_N_per_m": 1.0, "outer_atoms_move_out_from_slab_middle_A": {"Sc": -0.41}}, "structure": {"cell": {"a": 4.548, "c": 6.911}, "sites": [["Sc", "1a", 0, 0, 0], ["Pd", "1b", 0, 0, 0.5], ["Pd", "1c", 0.5, 0.5, 0], ["In", "4i", 0, 0.5, 0.2746]], "relaxed_in": "r²SCAN", "starting_structure": "a calculated one from the Alexandria database", "slab": {"atoms": 56, "thickness_A": 15.2, "surface_cell": {"a": 4.55, "b": 16.55, "gamma": 90.0}}}, "ground_state": {"method": "r²SCAN", "program": "dft", "energy_above_hull_meV_per_atom": 19, "magnetic_order": "none"}, "notes_on_the_results": {"notes": ["Another cut of this face gives 1.09 J/m², as the mean of its two sides."]}, "run_times": {"this_property": ["The learned potential PET-OMat, first guess at the structure, which DFT may not use (7 atoms): 14 s on 4 vCPUs (AMD EPYC).", "The learned potential PET-OMat, screening and relaxations of candidate slabs, 4 runs (at most 112 atoms): from 43 s (1 face) to 3.9 min (13 faces) on 16 vCPUs, summing to 7.5 min.", "r²SCAN relaxation in a fixed cell, 5 runs (cell with vacuum): from 20 s (28 atoms, 36 k-points, 5 steps) to 2.4 min (56 atoms, 24 k-points, 7 steps) on 16 vCPUs, summing to 6.3 min.", "r²SCAN single point, 6 runs: from 24 s (21 atoms, 96 k-points, cell with vacuum) to 3.4 min (56 atoms, 48 k-points, cell with vacuum) on 16 vCPUs, summing to 7.8 min.", "r²SCAN single point, 4 runs: from 19 s (14 atoms, 810 k-points) to 2.3 min (14 atoms, 720 k-points) on 4 vCPUs, summing to 4.4 min.", "Together these used 6.1 vCPU-hours.", "These runs were for 5 cuts of its faces together."]}}